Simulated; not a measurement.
{"formula": "RbKMg2As2", "space_group": "P4mm", "property": "spin–orbit splittings at the band edges", "method": {"name": "r²SCAN with spin–orbit coupling", "program": "dft", "known_error": "In our tests on 11 semiconductors with no atom heavier than tellurium, r²SCAN's split-off energies were typically 5% under the measured ones (in Carrier and Wei, arXiv:cond-mat/0403409), while its gaps are usually too narrow, and its spin splittings have had only one test against measurement (Sakano et al., arXiv:1205.3005)."}, "notes": ["The bands, and so the gap, were made self-consistent with spin–orbit coupling, with no atom moved.", "The remaining notes are on the crystal's structure and ground state.", "The gap in r²SCAN+rVV10 is typically 20 to 30% too narrow, by our tests."], "structure": {"cell": {"a": 4.559, "c": 7.889}, "sites": [["Rb", "1a", 0, 0, 0], ["K", "1b", 0.5, 0.5, 0.2835], ["Mg", "2c", 0.5, 0, 0.6352], ["As", "1a", 0, 0, 0.4488], ["As", "1b", 0.5, 0.5, 0.8203]], "relaxed_in": "r²SCAN+rVV10", "starting_structure": "a calculated one from the Open Quantum Materials Database"}, "values": {"r²SCAN_gap_without_the_coupling_eV": 1.74, "r²SCAN_gap_with_the_coupling_eV": 1.66, "valence_top_at": "Z", "conduction_bottom_at": "Γ", "valence_spin_splitting_meV": 0, "valence_spin_splitting_coefficient_α_eV_Å": "under 0.05", "conduction_spin_splitting_meV": 0, "conduction_spin_splitting_coefficient_α_eV_Å": "under 0.05"}, "ground_state": {"method": "r²SCAN+rVV10", "program": "dft", "energy_above_hull_meV_per_atom": 3, "magnetic_order": "none"}, "notes_on_the_results": {"notes": ["Without the coupling, neither edge is a threefold level that lies clear of the other bands, so no split-off energy is given.", "Spins at the valence edge: the band's two branches lie within 1 meV of each other. Near Z they have no splitting that is linear in k, or one with a coefficient under 0.05 eV Å.", "Spins at the conduction edge: the band's two branches lie within 1 meV of each other. Near Γ they have no splitting that is linear in k, or one with a coefficient under 0.05 eV Å. The fit gives about 0.006, which is too small to be resolved here."]}, "run_times": {"this_property": ["r²SCAN single point, 2 runs (6 atoms): 7 s (75 k-points) and 8 s (216 k-points) on 4 vCPUs.", "r²SCAN single point with band energies, 2 runs (6 atoms, 75 k-points): 6 s (bands at 12 k-points) and 12 s (bands at 64 k-points) on 4 vCPUs (AMD EPYC).", "r²SCAN+SOC single point with band energies (6 atoms, 75 k-points, with a search for the band edges over many further k-points): 9 s on 16 vCPUs (AMD EPYC).", "Together these used 4.6 vCPU-minutes."]}}